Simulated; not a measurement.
{"formula": "CuC2N3", "space_group": "Cmcm", "property": "lattice thermal conductivity", "of": {"temperature_K": 600}, "method": {"name": "the phonons' Boltzmann equation by relaxation times, with three-phonon and isotope scattering, and wave-like tunnelling between branches, on forces from r²SCAN+rVV10", "program": "The DFT code and phono3py 4.13, with our own scripts for the force constants", "known_error": "In our tests near 300 K, some in PBEsol, crystals that were too anharmonic for this method or had imaginary modes came out at 0.3 to 4 times the measured value."}, "notes": ["The crystal is taken as perfectly ordered, and any mixing of its elements on one kind of site, as in a solid solution, would usually lower the conductivity, and greatly if their masses differ widely.", "An element's sites are numbered in the order in which the structure lists them.", "Wavevectors q are in the reciprocal axes of the conventional cell.", "The remaining notes are on the crystal's structure and ground state.", "The gap in r²SCAN+rVV10 is typically 20 to 30% too narrow, by our tests."], "caution": "Some of these results are doubtful; see the notes after them.", "structure": {"cell": {"a": 3.37, "b": 5.791, "c": 15.611}, "sites": [["Cu", "4a", 0, 0, 0], ["C", "8f", 0, 0.1842, 0.1767], ["N", "4c", 0, 0.2846, 0.25], ["N", "8f", 0, 0.1197, 0.1059]], "relaxed_in": "r²SCAN+rVV10", "starting_structure": "a calculated one from the Materials Cloud three-dimensional crystals database, as copied in the data set Massive Atomic Diversity"}, "values": {"conductivity_W_per_m_K": null}, "ground_state": {"method": "r²SCAN+rVV10", "program": "dft", "energy_above_hull_meV_per_atom": 346, "magnetic_order": "none"}, "notes_on_the_results": {"notes": ["The conductivity isn't settled, since the fitted force constants give imaginary phonons, among them a long sound wave of 6i cm⁻¹ at q = (1/6, 0, 0) (in the Brillouin zone of Cmcm), moving the atoms mostly along c, with 48% of its kinetic energy on Cu, 33% on N (22% on N2 and 12% on N1) and 19% on C, which may be the fit's error or a real instability.", "With the imaginary modes simply left out, phono3py gives 2.2 W/(m K) at 600 K, as a mean over directions, with principal values from 0.68 to 5.2. That is by relaxation times and tunnelling, and without four-phonon scattering. It may be far off, and counts as no value. In our test in DFT, five real crystals with modes of up to 110i cm⁻¹ came out at 0.3 to 1.9 times their measured conductivities.", "In its harmonic spectrum, by frozen waves, a mode at Γ or on the zone's boundary is too soft, beside the calculation's noise, to be sure of its frequency or that it's real."]}, "run_times": {"this_property": ["Drawing of randomly displaced supercells: 2 s on 4 vCPUs (AMD EPYC).", "r²SCAN+rVV10 single point, 66 runs: from 5 s (60 atoms, 4 k-points) to 13 s (60 atoms, 6 k-points) on 16 vCPUs, summing to 9.7 min.", "r²SCAN+rVV10 single point, 56 runs: from 10 s (36 atoms, 8 k-points) to 28 s (48 atoms, 6 k-points) on 4 vCPUs (AMD EPYC), summing to 15 min.", "r²SCAN DFPT permittivity and Born charges with their ground state (12 atoms, 128 k-points, further k-points of its own for the field's response): 31 s on 4 vCPUs (AMD EPYC 9R45).", "phono3py, harmonic phonons, after a fit of force constants to given forces (12 atoms, 702 q-points): 37 s on 16 vCPUs (AMD EPYC).", "phono3py, phonon Boltzmann transport by relaxation times with three-phonon scattering, after a fit of force constants to given forces (12 atoms, 702 q-points): 2.6 min on 16 vCPUs (AMD EPYC).", "Together these used 4.5 vCPU-hours."]}}